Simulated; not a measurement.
{"formula": "LaZnSn", "space_group": "P6_3/mmc", "property": "Seebeck coefficient against doping and temperature", "of": {"carriers": "holes"}, "method": {"name": "Boltzmann equation at a constant relaxation time, on HSE06's bands with spin–orbit coupling, as our own script fitted them to its levels and r²SCAN's", "program": "The DFT code and BoltzTraP2 26.3.1", "known_error": "In our tests on five undoped semimetals at 300 K, it had the wrong sign in two, and missed the measured coefficients by 8 to 79 μV/K, while it gave another, Fe₂VAl, a false gap of about 1 eV. In later tests with the DFT code on ScAs and WSi₂, whose bands overlap by over 1 eV, it had the right signs, and missed their small coefficients by up to 7 μV/K. Our only test on a doped crystal whose bands overlap by over 0.1 eV in r²SCAN was Cu₃SbSe₄, which is really a semiconductor, and there it missed measured coefficients by up to 370 μV/K. Our checks add no k-points between the lines that a note describes, so a value can occasionally be off by several times what they show, above all where many bands cross near an edge, as in a supercell."}, "notes": ["Each mass is that of one parabolic band with as many holes and the same conductivity or Seebeck coefficient. Those are of the holes alone, and count the undoped crystal's own among them.", "The values without an axis are for grains of all orientations side by side.", "While one sign of carrier conducts, the coefficient depends on how the relaxation time changes with energy, and not on its length. The second set of values has scattering in proportion to the density of states, which in doped crystals missed measurements by more, nearly always falling short, and sometimes had the wrong sign. Among undoped semimetals it had the measured sign in CoSi, NbP, NbAs, TaAs and ScAs, but on r²SCAN's bands not in Fe₂VAl.", "Doping only moves the Fermi level in the static crystal's bands, which is crude at 10²¹ per cm³. Phonon drag and polarons are left out, and whether the crystal can be so doped or so heated isn't calculated."], "caution": "Some of these results are doubtful; see the notes after them.", "structure": {"cell": {"a": 4.581, "c": 17.359}, "sites": [["La", "2a", 0, 0, 0], ["La", "2b", 0, 0, 0.25], ["Zn", "4f", "1/3", "2/3", 0.1557], ["Sn", "4f", "1/3", "2/3", 0.617]], "relaxed_in": "r²SCAN", "starting_structure": "a calculated one from the Materials Project"}, "values": {"net_doping_per_cm3": [1e+18, 1e+19, 1e+20, 1e+21], "seebeck_coefficient_microvolt_per_K": {"300 K": [-16, -16, -17, 5], "600 K": [-30, -30, -29, 6], "900 K": [-37, -37, -35, 4]}, "seebeck_coefficient_with_scattering_by_density_of_states_microvolt_per_K": {"300 K": [-5, -5, -6, 13], "600 K": [-6, -6, -6, 15], "900 K": [-2, -2, -1, 12]}, "seebeck_coefficient_by_axis_microvolt_per_K": {"a": {"300 K": [-15, -15, -15, 7], "600 K": [-28, -28, -27, 11], "900 K": [-35, -35, -33, 10]}, "c": {"300 K": [-21, -22, -23, -9], "600 K": [-36, -36, -37, -20], "900 K": [-44, -44, -45, -29]}}, "conductivity_over_relaxation_time_1e18_per_ohm_m_s": {"300 K": [70, 70, 67, 50], "600 K": [70, 70, 67, 54], "900 K": [71, 71, 69, 58]}, "conductivity_over_relaxation_time_by_axis_1e18_per_ohm_m_s": {"a": {"300 K": [83, 83, 80, 63], "600 K": [84, 84, 81, 68], "900 K": [86, 86, 83, 73]}, "c": {"300 K": [43, 43, 41, 24], "600 K": [43, 42, 40, 25], "900 K": [42, 42, 40, 27]}}, "undoped_seebeck_coefficient_microvolt_per_K": {"300 K": -16, "600 K": -30, "900 K": -37}, "undoped_seebeck_coefficient_with_scattering_by_density_of_states_microvolt_per_K": {"300 K": -5, "600 K": -6, "900 K": -2}, "undoped_seebeck_coefficient_by_axis_microvolt_per_K": {"a": {"300 K": -15, "600 K": -28, "900 K": -35}, "c": {"300 K": -21, "600 K": -36, "900 K": -44}}, "undoped_conductivity_over_relaxation_time_1e18_per_ohm_m_s": {"300 K": 70, "600 K": 70, "900 K": 71}, "undoped_conductivity_over_relaxation_time_by_axis_1e18_per_ohm_m_s": {"a": {"300 K": 83, "600 K": 84, "900 K": 86}, "c": {"300 K": 43, "600 K": 43, "900 K": 42}}, "undoped_carriers_of_each_sign_per_cm3": {"300 K": 4.8e+20, "600 K": 5.1e+20, "900 K": 5.5e+20}, "fermi_level_below_the_valence_band_top_eV": {"300 K": [0.78, 0.78, 0.8, 1.0], "600 K": [0.79, 0.79, 0.8, 1.0], "900 K": [0.79, 0.8, 0.81, 1.01]}, "conductivity_mass_in_electron_masses": {"300 K": [0.39, 0.4, 0.41, 0.59], "600 K": [0.41, 0.41, 0.43, 0.6], "900 K": [0.44, 0.44, 0.46, 0.61]}, "seebeck_mass_in_electron_masses": {"300 K": [0.25, 0.25, 0.25, 0.41], "600 K": [0.27, 0.28, 0.28, 0.45], "900 K": [0.3, 0.3, 0.31, 0.45]}, "highest_power_factor_over_relaxation_time_1e10_W_per_m_K2_s": {"300 K": null, "600 K": 0.18, "900 K": 0.11}, "doping_at_that_power_factor_per_cm3": {"300 K": null, "600 K": 1e+21, "900 K": 1e+21}, "seebeck_coefficient_at_that_power_factor_microvolt_per_K": {"300 K": null, "600 K": 6, "900 K": 4}, "overlap_of_these_bands_eV": 1.0}, "ground_state": {"method": "r²SCAN", "program": "dft", "energy_above_hull_meV_per_atom": 0, "magnetic_order": "none"}, "notes_on_the_results": {"notes": ["The bands are r²SCAN's, corrected by a fit to HSE06's own levels at 46 k-points. Near the edges the fit misses a point that is left out of it by about 12 meV, on average.", "The bands have an overlap of 1.00 eV, against an overlap of 0.69 eV in r²SCAN with spin–orbit coupling. A narrow gap or an overlap can change much with the method, and these results with it. HSE06 was made self-consistent on a thin k-mesh, which can widen a narrow gap by about 0.05 eV. HSE06 places f bands only roughly, so these results would be unreliable if the narrow f bands of La lay near a band edge, which this calculation doesn't tell.", "The sums count the calculated bands' states within 1.2 eV of the band edges, with BoltzTraP2's limit on the Fermi function's argument (fd._FD_XMAX) set to 60. For the second set, our script finds the mean squared velocity at each energy in bins of 0.005 meV, on up to eight randomly shifted k-meshes.", "BoltzTraP2 interpolated the bands from 1,874 k-points that symmetry leaves distinct, and misses further points near the edges by about 4 meV. The crystal's lattice planes lie up to 17.4 Å apart, so each k-point near a band edge was put on a line of 12 across the zone, at right angles to those planes. As a check, the sums were repeated with lines of half as many, and with a Fourier series that is smoother from one line to the next, and on a coarser mesh of the interpolated bands, each time with other random shifts. That changes the given tables of Seebeck coefficients and conductivities by 5% or less, with a coefficient's size taken as at least 86 μV/K and at most 500. Any that it changes by over 5%, or doesn't give, is null, as is an axis's coefficient wherever its conductivity is. So is any mass or power factor that rests on one, or itself changes by over 10%, or whose best doping isn't settled.", "If the real crystal has a gap, even HSE06 may leave it too narrow or closed, since the structure was relaxed without one, which can move the bonds that set it.", "The undoped crystal's own electrons and holes change the coefficient by 10 μV/K or more up to 10²⁰ per cm³ at 300 K, up to 10²¹ at 600 K and up to 10²¹ at 900 K, and the second set's often at heavier doping and lower temperature too. Those values, of which some even have their sign reversed, hang on the overlap, and on giving electrons and holes the same relaxation time.", "The undoped values hang on the overlap, and the coefficient above all on the assumption that electrons and holes have the same relaxation time.", "The highest power factor is sought among the dopings of 10¹⁷ to 10²¹ per cm³ that give the coefficient the carriers' own sign, and leave the Fermi level within 0.5 eV of the overlap. At 600 and 900 K it is still rising at one of those limits. At 600 and 900 K its coefficient is under 100 μV/K in size, so the carriers' own conduction of heat would leave a poor thermoelectric."]}, "run_times": {"this_property": ["r²SCAN+SOC single point with band energies, 27 runs (12 atoms, 243 k-points): from 25 s (bands at 4 k-points) to 5.1 min (bands at 91 k-points) on 16 vCPUs, summing to 50 min.", "Gaussian-process model of a hybrid's correction to the bands, 4 runs: 2 s each on 4 vCPUs (AMD EPYC), summing to 8 s.", "HSE06+SOC single point with band energies, 4 runs (12 atoms, 16 k-points, light settings): from 10 min (bands at 9 k-points) to 18 min (bands at 12 k-points) on 32 vCPUs (AMD EPYC), summing to 59 min.", "BoltzTraP2, band interpolation and Boltzmann transport, 4 runs (12 atoms, 24 bands): from 2.3 min to 3.9 min (both of those: 1,874 irreducible k-points) on 4 vCPUs (Intel Xeon), summing to 12 min.", "Together these used 46 vCPU-hours."]}}